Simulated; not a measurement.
{"title": "HF breaking the Ge–Ge back bond of (*Ge)(*GeF)GeF₂, on Ge(110), with one F on each top Ge atom (after 1 F₂)", "sort": "cleavage of a back bond", "process": "chemical etching, by neutral molecules or atoms in a vacuum, with no ions, light or solvent", "equation": "(*Ge)(*GeF)GeF₂ + HF(g) → (*GeF)GeF₃ + *GeH", "notation": "A star marks an atom that is bound to the rest of the solid, a dot a dangling bond, and (g) one molecule or atom in the gas.", "surface": "Ge(110), with one F on each top Ge atom. It was made from the H-ended face, with F in place of each H. The surface had already been through (*Ge)(*GeF)₂GeF + F₂(g) → (*Ge)(*GeF)GeF₂ + *GeF₂. Each earlier step gave the lowest such product that a search found, whatever its barrier.", "molecules": ["HF, hydrogen fluoride"], "series": [{"series": "A molecule breaks one of a surface atom's bonds (the proton's relay: none; the surface: Ge(110), with one F on each top Ge atom; the site: 1; the bond: to *Ge (a back bond); the atom's end groups: F₂; the atom's bonds to the solid: 2; the earlier steps: 1 × F₂)", "what_changes": "the etchant", "here": "HF"}, {"series": "A molecule breaks one of a surface atom's bonds (the etchant: HF; the proton's relay: none; the surface: Ge(110), with one F on each top Ge atom; the site: 1; the atom's end groups: F₂; the atom's bonds to the solid: 2; the earlier steps: 1 × F₂; the kind of bond: one to the solid)", "what_changes": "the bond", "here": "to *Ge (a back bond)"}, {"series": "A molecule breaks one of a surface atom's bonds (the etchant: HF; the proton's relay: none; the atom's end groups: F₂; the atom's bonds to the solid: 2; the earlier steps: 1 × F₂; the kind of bond: one to the solid)", "what_changes": "the surface and its site, and where an atom has unlike bonds the one that breaks", "here": "Ge(110), with one F on each top Ge atom; site 1; (*Ge)(*GeF)GeF₂; bond to *Ge (a back bond)"}, {"series": "A molecule breaks one of a surface atom's bonds (the etchant: HF; the proton's relay: none; the surface: Ge(110), with one F on each top Ge atom; the site: 1; the atom's end groups at first: F; the kind of bond: one to the solid; the earlier steps' gas: F₂)", "what_changes": "the number of earlier steps on that atom, and where an atom has unlike bonds the one that breaks", "here": "1, (*Ge)(*GeF)GeF₂, bond to *Ge (a back bond)"}], "method": {"slab": "The slab was cut from the bulk crystal, with 5 atomic layers and an H-capped back. The lowest layer and its H are held. For this record DFT relaxed all but the 24 held atoms of the slab's 86 (Ge₆₀H₁₂F₁₄), in a periodic cell of 12.00 by 11.31 Å at 90° (1.36 nm²) that is 27.5 Å high. The cell's sides and the held atoms' places were set beforehand, with our DFT code, another plane-wave PAW code.", "dft": "Plane-wave PAW DFT in VASP 6.6.1, with a cutoff of 500 eV, a 2×2 mesh of k-points shifted from Γ by 0.5 and 0.5 of a step, Gaussian smearing of 0.01 eV and a dipole correction. Each gas is one molecule in a box, at the same cutoff. The PAW datasets are VASP's F_GW_new, Ge_GW, Ge_d and H_GW, whose projectors are applied in real space on slabs. Of an element's two, the one with the d shell as valence is for its atoms in the bonds that the search named, those that leave, those bound to N, O or F before the step, and a gas's. Structures were converged on r²SCAN+rVV10's own forces, to 0.045 eV/Å unless a doubt says otherwise, by our optimiser, in which a learned potential only chooses the next point. Each energy is then a single point from a fresh start, with its total moment held at a whole number. Where a closed shell on a slab had orbitals that polarise easily, or a narrow gap, a start with opposed moments was tried too, and a triplet if that won, if the gap was narrow or, in r²SCAN+rVV10, if one atom had filled and empty levels close together. A molecule with a small gap was tried at other total moments. Other methods began from r²SCAN+rVV10's moments, and on a slab kept an open shell's total. The lowest state is given, and that search can miss a lower one. The values in HSE06-D3(BJ), rev-vdW-DF2 and RPBE are such single points on r²SCAN+rVV10's structures, and not those methods' own minima or saddles. RPBE has no dispersion term, so can put a state that dispersion binds, as it does a large adsorbed molecule, far too high. Short launches in RPBE start each run, seed its spins, and print the charges of r²SCAN+rVV10's orbitals, which they then hold still. Their energies and forces, of which VASP can warn, aren't used. HSE06's exact exchange is on VASP's coarser grid (PRECFOCK = Fast), which by an estimate puts about 1% of such cases off by 0.02 to 0.05 eV, or over 10% of a small value.", "search": "Paths were searched with the potential PET-MAD (PET-MAD-S 1.6, learned from r²SCAN without spin), with D3(BJ) added. From 1 choice of reacting atoms it relaxed 102 poses with the bonds half made, tried to climb from 9 of them to saddles, and drove the bonds from 26 other starts, and found 3 paths, repeats included. 4 of the lowest paths were then tried in DFT. Each saddle has a negative curvature in DFT, and was followed down on both sides. A lower path, or another reaction altogether, may exist. Any barrier between the gas and the path's start wasn't searched for in DFT. Beside those counts, a second search from 24 new starts, with another learned potential, offered DFT two further paths. The lowest product was also sought by a second search, from new starts. ", "zero_point_terms": "They are harmonic, from the vibrations of 12 atoms at and around the reacting bonds, with all the others held. DFT's are from central differences of 0.03 Å, which soften the turning of an X–H, so that a free H₂'s or HF's reads up to about 200i cm⁻¹. "}, "known_errors": ["Where 17 saddles from the same search were set against experiments, mostly for small molecules on silicon and metals, r²SCAN+rVV10's energy from the gas was off by 0.38 eV on average (70% of their mean size), and too low in 16. Against seven measured activation energies of eliminations from silanes, halodisilanes and germanes in the gas, r²SCAN+rVV10 with zero-point terms was off by 0.18 eV on average (8%), and missed our mark on the changes between like reactions (0.28 eV off, or about 100% of their mean size). On those molecules ωB97M-V (7%) and CCSD(T) (5%) met our marks. The highest step of one atom's removal didn't predict the measured activation energies of eight whole etches of Si and SiO₂, and missed our mark. Three of those, all by halogens or their atoms, had a stage for which no path to a stable product was found, and the other five were off by 0.8 eV on average (about 80%). These checks, and any counts of repeated searches, are from calculations in our DFT code, another code. The quickest 26 of 28 steps that were searched afresh in both codes had the same sort of outcome, though in one a search found only a part of the path. Their r²SCAN+rVV10 barriers and other energies differed by a mean 0.018 eV (under 2%), and by at most 0.05 eV but for two reaction energies (0.13 and 0.28 eV), whose searches probably found different products. The other 2 weren't compared.", "In a random 44 steps with a whole barrier, a harder search from another seed moved that by a mean 0.04 eV (3%), and lowered no highest saddle by over 0.05 eV, but in two it found only a barrier 0.3 or 0.5 eV (5 or 48%) higher. Of eight with a partial or stray path, it lowered one by 1.05 eV (75% of those barriers' mean). Of 11 with no barrier, it gave a saddle in one. ", "Energies are electronic ones, extrapolated to no smearing, with no zero-point, thermal or entropy terms and no spin–orbit coupling. They hold for this slab and coverage, and the slab's size wasn't varied for this case.", "A surface that earlier steps prepared may not be in its lowest form. ", "An earlier step can leave the site far uphill, by up to 4 eV on diamond and SiC and about 1 eV on H-ended (110) faces of Si and Ge. The next step can relieve that strain, which may then be half or more of its reaction energy."], "reacting_bonds": {"mechanism_searched": "The reacting Ge atom gains F, and the Ge atom from which it parts gains H.", "site_and_mechanism": "directly", "bonds_to_form": ["Ge49–F87", "Ge45–H88"], "bonds_to_break": ["F87–H88", "Ge49–Ge45"]}, "outcome": "Two saddles were found on the path. On the way other bonds change, and later change back (in intermediate 1, F80–H88 formed; in intermediate 2, F82–H88 formed). A proton is held on the way by the surface's own F, so the surface helps this path as a base or a relay would. The bond parts first, with no located saddle, as the F binds and a neighbour's F takes the proton. At the highest saddle the bound HF is whole again, and turns to give its proton to the Ge that has lost the bond. ", "values": [{"quantity": "barrier", "definition": "The energy of saddle 2 less that of the adsorbed complex. It's the path's largest rise from a minimum to a later saddle. The path itself starts 0.09 eV above the latter, and no barrier between those two was calculated.", "eV": {"r²SCAN+rVV10": 0.93, "HSE06-D3(BJ)": 0.87, "rev-vdW-DF2": 0.59, "RPBE": 0.32}, "agreement": "The slab's 3 methods with dispersion span 0.34 eV, or 37% of r²SCAN+rVV10's value.", "zero_point_term_to_add_eV": {"r²SCAN+rVV10": -0.05}}, {"quantity": "saddle's energy from the gas", "definition": "The energy of saddle 2 less that of the reactants apart. It's negative where the saddle lies below the gas's level.", "eV": {"r²SCAN+rVV10": 0.46, "HSE06-D3(BJ)": 0.54, "rev-vdW-DF2": 0.21, "RPBE": 0.24}, "agreement": "The slab's 3 methods with dispersion agree on the sign, and span 0.33 eV, or 72% of r²SCAN+rVV10's value. RPBE, without dispersion, has the same sign as r²SCAN+rVV10.", "zero_point_term_to_add_eV": {"r²SCAN+rVV10": 0.02}}, {"quantity": "reverse barrier", "definition": "The energy of saddle 2 less that of the path's end. It's the largest such rise on the way back from the path's end.", "eV": {"r²SCAN+rVV10": 1.05, "HSE06-D3(BJ)": 1.06, "rev-vdW-DF2": 0.75, "RPBE": 0.91}, "agreement": "The slab's 3 methods with dispersion span 0.31 eV, or 30% of r²SCAN+rVV10's value.", "zero_point_term_to_add_eV": {"r²SCAN+rVV10": 0.01}}, {"quantity": "adsorption energy", "definition": "The energy of the adsorbed complex less that of the reactants apart. It's negative where the gas binds, before it reacts. Only places near the reacting sites were searched.", "eV": {"r²SCAN+rVV10": -0.47, "HSE06-D3(BJ)": -0.33, "rev-vdW-DF2": -0.38, "RPBE": -0.07}, "agreement": "The slab's 3 methods with dispersion agree on the sign, and span 0.14 eV, or 30% of r²SCAN+rVV10's value. RPBE, without dispersion, has the same sign as r²SCAN+rVV10.", "zero_point_term_to_add_eV": {"r²SCAN+rVV10": 0.07}}, {"quantity": "reaction energy", "definition": "The energy of the path's end less that of the reactants apart. It's negative where the step releases energy. The product is the minimum in which this path ends, and may not be the lowest.", "eV": {"r²SCAN+rVV10": -0.59, "HSE06-D3(BJ)": -0.52, "rev-vdW-DF2": -0.54, "RPBE": -0.67}, "agreement": "The slab's 3 methods with dispersion agree on the sign, and span 0.07 eV, or 12% of r²SCAN+rVV10's value. RPBE, without dispersion, has the same sign as r²SCAN+rVV10.", "zero_point_term_to_add_eV": {"r²SCAN+rVV10": 0.01}}], "rate_constants": {"about": "log₁₀ of rates in s⁻¹ over one saddle at one site, by harmonic transition-state theory. Each takes its method's energies, and r²SCAN+rVV10's quantum vibrations of the atoms that the zero-point terms cover, with those under 50 cm⁻¹ raised to that. The spread is that of the methods with dispersion. It isn't the whole error, since tunnelling, other paths, anharmonic motion and the other atoms' entropy are left out. None is given where a barrier is too low for the theory, or from a molecule that the method binds by under 3kT. They haven't been checked against measurements, and aren't rates of growth or etching.", "tables": [{"of": "From the gas over saddle 2. It's for a free site and an ideal gas at 1 Torr, and holds while adsorbed molecules mostly desorb again. None is given where they would mostly fill the site.", "rates": [{"celsius": 25, "log10_per_second": {"r²SCAN+rVV10": -4.2, "HSE06-D3(BJ)": -5.5, "rev-vdW-DF2": 0.0, "RPBE": -0.5}, "spread_in_decades": 5.5}, {"celsius": 250, "log10_per_second": {"r²SCAN+rVV10": -0.6, "HSE06-D3(BJ)": -1.4, "rev-vdW-DF2": 1.8, "RPBE": 1.5}, "spread_in_decades": 3.2}, {"celsius": 600, "log10_per_second": {"r²SCAN+rVV10": 1.4, "HSE06-D3(BJ)": 0.9, "rev-vdW-DF2": 2.8, "RPBE": 2.6}, "spread_in_decades": 1.9}]}, {"of": "From the adsorbed complex over saddle 2. The molecule can desorb instead, so this doesn't rank gases by how readily they react.", "rates": [{"celsius": 25, "log10_per_second": {"r²SCAN+rVV10": -1.8, "HSE06-D3(BJ)": -0.7, "rev-vdW-DF2": 4.0, "RPBE": null}, "spread_in_decades": 5.8}, {"celsius": 250, "log10_per_second": {"r²SCAN+rVV10": 4.8, "HSE06-D3(BJ)": 5.4, "rev-vdW-DF2": 8.1, "RPBE": null}, "spread_in_decades": 3.3}, {"celsius": 600, "log10_per_second": {"r²SCAN+rVV10": 8.3, "HSE06-D3(BJ)": 8.7, "rev-vdW-DF2": 10.3, "RPBE": null}, "spread_in_decades": 2.0}]}, {"of": "Backwards from the path's end over saddle 2.", "rates": [{"celsius": 25, "log10_per_second": {"r²SCAN+rVV10": -5.0, "HSE06-D3(BJ)": -5.1, "rev-vdW-DF2": 0.1, "RPBE": -2.7}, "spread_in_decades": 5.2}, {"celsius": 250, "log10_per_second": {"r²SCAN+rVV10": 3.0, "HSE06-D3(BJ)": 2.9, "rev-vdW-DF2": 5.9, "RPBE": 4.3}, "spread_in_decades": 3.0}, {"celsius": 600, "log10_per_second": {"r²SCAN+rVV10": 7.3, "HSE06-D3(BJ)": 7.2, "rev-vdW-DF2": 9.0, "RPBE": 8.1}, "spread_in_decades": 1.8}]}]}, "notes": ["Where two minima follow each other on the path, the saddle between them wasn't located. They can differ in conformation or in bonding.", "No saddle was located between the path's start and intermediate 1. But a chain of 40 DFT points joins them, in steps of at most 0.45 Å for an atom and 0.15 Å for a bond, and in r²SCAN+rVV10 its top lies at +0.32 eV, against +0.46 eV for saddle 2.", "A separate search over sites and conformers found no product of this equation alone that lies more than 0.05 eV below this path's."], "states": {"about": "All of these are r²SCAN+rVV10's, unless a key names another method. An atom's number is its place in the cell, and a bonded neighbour is any atom within about 1.3 times the sum of the covalent radii, which at a saddle can be a mere contact. Energies count from the surface before the step, with any arriving gas far away. An imaginary wavenumber is from DFT's curvature along a direction that the optimiser's model gave, so its size is roughly a lower limit. Stiff vibrations are the harmonic ones above 1300 cm⁻¹, of the atoms around the reacting bonds alone. A slab's gap and edges are those of the whole thin slab at its k-points, surface states and underside included, so they aren't the material's own. Those points omit Γ, so they can overstate even the slab's gap, and serve only to compare states. Where a molecule has no bound empty level, its LUMO is a state of its box. The dipole is the whole cell's, and is positive where its positive end is on top. Bader's charges are left out where their basins were doubtful, and on a slab with covalent bonds between like atoms, where their signs can mislead. Hirshfeld's are on another scale, and are usually several times smaller. ", "in_order": [{"state": "the surface before the step", "is": "a minimum", "lengths_Å": {"Ge49–Ge45": 2.43}, "bonded_neighbours_Å": {"Ge45": "Ge49 2.43, Ge28 2.44, Ge37 2.44, Ge39 2.46", "Ge49": "F73 1.74, F85 1.75, Ge45 2.43, Ge57 2.45"}, "hirshfeld_charges_e": {"Ge45": -0.01, "Ge49": 0.35}, "gap_eV": {"r²SCAN+rVV10": 2.0, "HSE06-D3(BJ)": 2.38}, "band_edges_from_the_vacuum_eV": {"r²SCAN+rVV10": {"highest_filled": -7.65, "lowest_empty": -5.65}, "HSE06-D3(BJ)": {"highest_filled": -7.91, "lowest_empty": -5.54}}, "dipole_e_Å": -2.03}, {"state": "the arriving gas", "is": "a molecule of HF", "lengths_Å": {"F87–H88": 0.92}, "stiff_vibrations_per_cm": [4055], "bonded_neighbours_Å": {"F87": "H88 0.92", "H88": "F87 0.92"}, "hirshfeld_charges_e": {"F87": -0.22, "H88": 0.22}, "homo_lumo_gap_eV": {"r²SCAN+rVV10": 9.72, "HSE06-D3(BJ)": 10.73}}, {"state": "the adsorbed complex", "is": "a minimum off the path, the lowest that was found with the gas whole, which may lie at another site", "energy_eV": -0.47, "lengths_Å": {"F87–H88": 0.94, "H88–F75": 1.84, "F87–Ge57": 2.78}, "stiff_vibrations_per_cm": [3743], "bonded_neighbours_Å": {"Ge57": "F81 1.73, Ge51 2.45, Ge49 2.45, Ge40 2.46", "F75": "Ge51 1.77", "F87": "H88 0.94", "H88": "F87 0.94"}, "hirshfeld_charges_e": {"Ge57": 0.23, "F75": -0.18, "F87": -0.17, "H88": 0.17}, "gap_eV": {"r²SCAN+rVV10": 2.0, "HSE06-D3(BJ)": 2.37}, "dipole_e_Å": -1.98}, {"state": "the path's start", "is": "a minimum", "energy_eV": -0.38, "lengths_Å": {"Ge49–F87": 4.52, "Ge45–H88": 5.05, "F87–H88": 0.94, "Ge49–Ge45": 2.42}}, {"state": "intermediate 1", "is": "a minimum", "energy_eV": 0.11, "lengths_Å": {"Ge49–F87": 1.83, "Ge45–H88": 3.56, "F87–H88": 1.35, "Ge49–Ge45": 3.88}, "other_bonds_since_the_reactants": "F80–H88 formed"}, {"state": "saddle 1", "is": "a saddle", "energy_eV": 0.34, "lengths_Å": {"Ge49–F87": 2.05, "Ge45–H88": 3.44, "F87–H88": 0.96, "Ge49–Ge45": 4.18}, "angles_deg": {"H88–F87–Ge49": 128, "Ge45–Ge49–F87": 56, "F87–H88–Ge45": 85, "Ge49–Ge45–H88": 41}, "imaginary_wavenumber_per_cm": 286, "stiff_vibrations_per_cm": [3372], "bonded_neighbours_Å": {"Ge45": "Ge28 2.48, Ge39 2.49, Ge37 2.51", "Ge49": "F85 1.71, F73 1.72, F87 2.05, Ge57 2.54", "F87": "H88 0.96, Ge49 2.05", "H88": "F87 0.96"}, "hirshfeld_charges_e": {"Ge45": -0.05, "Ge49": 0.56, "F87": -0.06, "H88": 0.19}, "gap_eV": {"r²SCAN+rVV10": 1.48, "HSE06-D3(BJ)": 1.85}, "dipole_e_Å": -1.62}, {"state": "intermediate 2", "is": "a minimum", "energy_eV": -0.05, "lengths_Å": {"Ge49–F87": 1.83, "Ge45–H88": 3.64, "F87–H88": 1.29, "Ge49–Ge45": 4.32}, "other_bonds_since_the_reactants": "F82–H88 formed"}, {"state": "saddle 2", "is": "a saddle", "energy_eV": 0.46, "lengths_Å": {"Ge49–F87": 2.04, "Ge45–H88": 2.66, "F87–H88": 0.96, "Ge49–Ge45": 4.58}, "angles_deg": {"H88–F87–Ge49": 118, "Ge45–Ge49–F87": 49, "F87–H88–Ge45": 163, "Ge49–Ge45–H88": 30}, "stiff_vibrations_per_cm": [3303], "bonded_neighbours_Å": {"Ge45": "Ge39 2.47, Ge37 2.50, Ge28 2.51", "Ge49": "F85 1.70, F73 1.71, F87 2.04, Ge57 2.48", "F87": "H88 0.96, Ge49 2.04", "H88": "F87 0.96"}, "hirshfeld_charges_e": {"Ge45": -0.06, "Ge49": 0.57, "F87": -0.05, "H88": 0.18}, "gap_eV": {"r²SCAN+rVV10": 1.65, "HSE06-D3(BJ)": 2.05}, "dipole_e_Å": -1.68}, {"state": "the path's end", "is": "a minimum", "energy_eV": -0.59, "lengths_Å": {"Ge49–F87": 1.72, "Ge45–H88": 1.53, "F87–H88": 2.72, "Ge49–Ge45": 5.01}, "stiff_vibrations_per_cm": [2144], "bonded_neighbours_Å": {"Ge45": "H88 1.53, Ge39 2.43, Ge37 2.44, Ge28 2.45", "Ge49": "F85 1.71, F73 1.72, F87 1.72, Ge57 2.43", "F87": "Ge49 1.72", "H88": "Ge45 1.53"}, "hirshfeld_charges_e": {"Ge45": 0.05, "Ge49": 0.55, "F87": -0.21, "H88": -0.05}, "gap_eV": {"r²SCAN+rVV10": 2.05, "HSE06-D3(BJ)": 2.42}, "dipole_e_Å": -2.1}]}, "structures": {"about": "Positions in Å of the reacting groups and the atoms that hold them, with the vacuum along +z. The minima and saddles are r²SCAN+rVV10's. The slab is periodic in its plane, so two bonded atoms may be printed a cell apart.", "the path's start": "Ge28 6.00 1.41 11.20; Ge37 3.99 -1.43 13.23; Ge39 8.03 -1.49 13.27; Ge45 6.02 -0.09 13.11; Ge49 6.29 0.99 15.26; Ge57 7.92 2.83 15.29; F73 7.05 -0.29 16.17; F85 4.70 0.81 15.98; F87 6.00 -2.80 17.71; H88 5.27 -2.21 17.64", "saddle 1": "Ge28 6.00 1.32 11.33; Ge37 4.18 -1.34 13.23; Ge39 7.87 -1.34 13.17; Ge45 6.05 0.30 13.59; Ge49 6.98 1.92 17.33; Ge57 8.22 2.85 15.33; F73 7.86 0.90 18.40; F85 5.95 2.75 18.41; F87 5.61 0.43 17.05; H88 5.77 -0.51 16.93", "saddle 2": "Ge28 6.00 1.32 11.39; Ge37 4.17 -1.41 13.25; Ge39 7.90 -1.39 13.15; Ge45 6.06 0.19 13.62; Ge49 7.04 2.65 17.35; Ge57 8.32 3.10 15.27; F73 8.11 2.21 18.61; F85 5.67 3.17 18.22; F87 6.47 0.70 17.15; H88 6.30 0.37 16.26", "the path's end": "Ge28 6.00 1.40 11.27; Ge37 4.04 -1.50 13.26; Ge39 8.03 -1.45 13.19; Ge45 6.03 -0.08 13.22; Ge49 7.08 2.41 17.44; Ge57 8.28 3.10 15.44; F73 8.28 2.31 18.66; F85 5.78 3.26 18.14; F87 6.53 0.79 17.19; H88 6.08 0.73 14.51"}, "run_times": ["search for the lowest product with the learned potential PET-MAD and D3(BJ), 2 runs (86 to 88 atoms): 151 to 231 s each on 16 vCPUs (AMD EPYC).", "relaxations with the learned potential PET-MAD and D3(BJ) (86 atoms): 200 s on 8 vCPUs (AMD EPYC).", "search for the step's paths with the learned potential PET-MAD and D3(BJ) (88 atoms): 6,069 s on 16 vCPUs (Intel Xeon).", "starts for a second search with the learned potential PET-MAD and D3(BJ) (88 atoms): 239 s on 8 vCPUs (AMD EPYC).", "searches for saddles and their ends with a learned potential, and not DFT (88 atoms): 73 s on one shared H100.", "single points on a second search's paths with the learned potential PET-MAD and D3(BJ) (88 atoms): 94 s on 4 vCPUs (AMD EPYC).", "first guesses at the step's saddles with the learned potential PET-MAD and D3(BJ) (88 atoms): 197 s on 16 vCPUs (AMD EPYC).", "relaxations with a learned potential, and not DFT (88 atoms): 44 s on one shared H100.", "checks of the proposed structures with the learned potential PET-MAD and D3(BJ) (88 atoms): 13 s on 8 vCPUs (AMD EPYC).", "single points of a molecule or a capped cluster in HSE06-D3(BJ), ωB97M-V, r²SCAN+rVV10, in a triple-zeta basis, in PySCF (2 atoms): 10 s on 8 vCPUs (AMD EPYC)."]}